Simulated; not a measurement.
{"formula": "KPb2UBr8", "space_group": "P2/m", "property": "orbital make-up of the electronic states", "method": {"name": "r²SCAN+U (U = 1 eV on uranium), with Löwdin's projections of the states", "program": "dft", "known_error": "We haven't tested it with a U on an f shell, and without a U another choice of orbitals often changes a share by 10 to 60% of itself, and typically moves a centre by 0.1 eV, or by 0.3 for an early metal's d and 0.7 for a metal's p."}, "notes": ["The DFT code projects the states on free atoms' orbitals, made orthogonal by Löwdin's method, and our own script averages over energy, so counts and shares are approximate.", "A shell's centre is the mean energy of the middle 80% of its filled states, over all its element's atoms, and its marks are the means around their 10% and 90% points. Its count includes its share of the bonds, so a formally empty shell has one too.", "Energies are from the valence-band top, and states are counted down to −12 eV, or −17 for K 3p, Pb 6s, Pb 6p, U 6d and Br 4p. A shell may have gaps between its marks, so its centre is a mean and needn't be a level. Weight in a distant band can pull a mark far out, and the centre too.", "The U lowers the filled states of the shell that it acts on and raises the empty ones, so these figures depend on its size.", "In reality the 5f states of U are much changed by spin–orbit coupling and by correlation, which are left out, so their figures are only a rough guide.", "The shares of the highest filled and the lowest empty state are means over any states that are degenerate with them. Those within 0.3 eV can differ, since a flatter band nearby can outweigh that state.", "The rest of the states lies in shells that aren't named, such as most elements' outer s, or in no orbital, as between the atoms. Most metals' empty p shells aren't projected on, so their neighbours' counts and shares take in part of that weight.", "The d shell of U is wide enough to take in part of the neighbours' states, so its weight in the filled states can be too high.", "These states are calculated without spin–orbit coupling, which would split Br 4p and Pb 6p.", "The remaining notes are on the crystal's structure and ground state.", "The ground state's moments on uranium are the spins alone, without the orbital moments that spin–orbit coupling brings. The real moments on uranium, and their order, may be quite different, or they may vanish.", "Without spin–orbit coupling, the gap in r²SCAN+U of a compound of Pb, Bi or Po can be far wider than the real one, as it is in PbTe and Bi₂Te₃.", "With spin–orbit coupling a gap in r²SCAN+U is usually too narrow, so it needn't be nearer the real one than the gap without.", "r²SCAN+U can choose the wrong magnetic order, or give one to a crystal that really has none."], "caution": "The crystal's structure or ground state is in some doubt; see the notes after the results.", "values": {"filled_shells": {"K 3p": {"electrons_per_atom": 6.0, "centre_eV": -13.72, "lower_mark_eV": -13.8, "upper_mark_eV": -13.7}, "Pb 6s": {"electrons_per_atom": 2.0, "centre_eV": -8.12, "lower_mark_eV": -9.1, "upper_mark_eV": -2.5}, "Pb 6p": {"electrons_per_atom": 1.3, "centre_eV": null, "lower_mark_eV": null, "upper_mark_eV": -3.3}, "U 6d": {"electrons_per_atom": 1.7, "centre_eV": null, "lower_mark_eV": null, "upper_mark_eV": -2.9}, "U 5f": {"electrons_per_atom": 3.2, "centre_eV": -0.1, "lower_mark_eV": -1.7, "upper_mark_eV": 0.0}, "Br 4p": {"electrons_per_atom": 5.4, "centre_eV": -3.13, "lower_mark_eV": -4.3, "upper_mark_eV": -2.3}}, "shares_within_0.3_eV_of_the_valence_band_top_percent": {"U 5f": 95, "Br 4p": 4, "Pb 6p": 1}, "shares_within_0.3_eV_of_the_conduction_band_bottom_percent": {"Pb 6p": 74, "Br 4p": 7, "U 6d": 7, "U 5f": 2, "the rest": 11}, "shares_of_the_highest_filled_state_percent": {"U 5f": 93, "Br 4p": 7}, "shares_of_the_lowest_empty_state_percent": {"Pb 6p": 78, "Br 4p": 5, "U 6d": 3, "the rest": 14}, "other_spins_edge_below_the_valence_band_top_eV": 1.77, "other_spins_edge_above_the_conduction_band_bottom_eV": 0.03, "top_and_bottom_have_opposite_spins": false}, "structure": {"cell": {"a": 6.886, "b": 9.222, "c": 7.232, "beta": 90.61}, "sites": [["K", "1a", 0, 0, 0], ["Pb", "2l", 0.5, 0.2448, 0.5], ["U", "1b", 0, 0.5, 0], ["Br", "2m", 0.2646, 0, 0.6353], ["Br", "2n", 0.242, 0.5, 0.665], ["Br", "4o", 0.2486, 0.272, 0.1528]], "relaxed_in": "r²SCAN+U (U = 1 eV on uranium)", "starting_structure": "a calculated one from the Alexandria database"}, "ground_state": {"method": "r²SCAN+U", "program": "dft", "energy_above_hull_meV_per_atom": 40, "magnetic_order": "ferromagnetic", "kind_of_order_is_decided_in_this_method": false}, "notes_on_the_results": {"notes": ["Part of Pb 6p lies far down, among the s bands, which pull its lower mark down to −15.0 eV, and can pull its centre too, which comes out at −5.11 eV, so neither is given as a value.", "Part of U 6d lies far down, among the s bands, which pull its lower mark down to −15.4 eV, and can pull its centre too, which comes out at −5.24 eV, so neither is given as a value.", "The highest energy at which K 3p holds most of the states is −13.67 eV, and the next band begins 4.80 eV above that.", "The remaining notes are on the crystal's structure and ground state.", "The magnetic order is undecided, since the lowest states are too close to rank with confidence.", "The electrons with a U may settle in several states, and this is the lowest that a search found in this cell."]}, "run_times": {"this_property": ["r²SCAN+U single point with density of states (12 atoms, 48 k-points, 384-point k-mesh for the density of states, spin-polarised): 93 s on 16 vCPUs (Intel Xeon)."]}}